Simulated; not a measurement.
{"formula": "NaBrO3", "space_group": "P2_13", "property": "spin–orbit splittings at the band edges", "method": {"name": "r²SCAN with spin–orbit coupling", "program": "dft", "known_error": "In our tests on 11 semiconductors with no atom heavier than tellurium, r²SCAN's split-off energies were typically 5% under the measured ones (in Carrier and Wei, arXiv:cond-mat/0403409), while its gaps are usually too narrow, and its spin splittings have had only one test against measurement (Sakano et al., arXiv:1205.3005)."}, "notes": ["The bands, and so the gap, were made self-consistent with spin–orbit coupling, with no atom moved.", "Coordinates of k are in the reciprocal axes of the conventional cell.", "The remaining notes are on the crystal's structure and ground state.", "The gap in r²SCAN is typically 20 to 30% too narrow, by our tests."], "values": {"r²SCAN_gap_without_the_coupling_eV": 5.19, "r²SCAN_gap_with_the_coupling_eV": 5.13, "valence_top_at": "near k = (0.46, 0, 0)", "conduction_bottom_at": "near k = (0.4, 0, 0)", "valence_spin_splitting_meV": 4, "conduction_spin_splitting_meV": 42}, "measured": ["Measured: optical gap 4.85 eV (single crystal, fundamental absorption, indirect transitions, optical absorption)."], "structure": {"cell": {"a": 6.671}, "sites": [["Na", "4a", 0.0774, 0.0774, 0.0774], ["Br", "4a", 0.4039, 0.4039, 0.4039], ["O", "12b", 0.0058, 0.2147, 0.4017]], "relaxed_in": "r²SCAN", "starting_structure": "a measured one from the Crystallography Open Database"}, "ground_state": {"method": "r²SCAN", "program": "dft", "energy_above_hull_meV_per_atom": 127, "magnetic_order": "none"}, "notes_on_the_results": {"notes": ["Without the coupling, neither edge is a threefold level that lies clear of the other bands, so no split-off energy is given.", "Spins at the valence edge: the band's two branches lie 4.1 meV apart. The edge lies 0.039 Å⁻¹ from X, where time reversal makes them meet, and 2.6 meV higher than the band there. The mean of the two branches is higher at the edge too, and without the coupling the edge already lies 0.05 Å⁻¹ from X. So it has been moved by something besides the splitting, and no linear coefficient describes it. Close to X the band's branches part by 2αk, with α of 0.12 eV Å along [1 0 0] and next to nothing across it, which doesn't count as the edge's.", "Spins at the conduction edge: the band's two branches lie 42 meV apart. The edge lies 0.098 Å⁻¹ from X, where time reversal makes them meet, and 23 meV lower than the band there. The mean of the two branches is lower at the edge too, and without the coupling the edge already lies 0.13 Å⁻¹ from X. So it has been moved by something besides the splitting, and no linear coefficient describes it. Close to X the band's branches part by 2αk, with α of 0.47 eV Å along [1 0 0] and next to nothing across it, which doesn't count as the edge's."]}, "run_times": {"this_property": ["r²SCAN+SOC single point with band energies (20 atoms, 32 k-points, with a search for the band edges over many further k-points): 35 s on 16 vCPUs (Intel Xeon)."]}}